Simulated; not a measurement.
{"formula": "MgCd4Se5", "space_group": "I-4", "property": "point defect", "of": {"defect": "F on Se's site", "site": ["Se", "8g", 0.0973, 0.8044, 0.757]}, "method": {"name": "HSE06 supercell at one k-point, with the atoms held where r²SCAN+rVV10 left them after a search in PBEsol, and corrected for its size", "program": "VASP 6.6.1, with our DFT code for the band gap and the permittivities, and pydefect 0.10.1 for the correction"}, "notes": ["Only the nearest neighbours are listed, so longer bonds may be left out.", "A shallow level's depth isn't the hybrid's own, since the model takes its mass and permittivity from the study in r²SCAN.", "The remaining notes are on the crystal's structure and ground state.", "The gap in r²SCAN+rVV10 is typically 20 to 30% too narrow, by our tests."], "structure": {"cell": {"a": 9.589, "c": 6.065}, "sites": [["Mg", "2a", 0, 0, 0], ["Cd", "8g", 0.1003, 0.2984, 0.5008], ["Se", "2c", 0, 0.5, 0.25], ["Se", "8g", 0.0973, 0.8044, 0.757]], "relaxed_in": "r²SCAN+rVV10", "starting_structure": "a calculated one, made by putting other elements into a structure from the Materials Project or the Crystallography Open Database and relaxing it with the learned potential PET-OMat"}, "values": {"host_band_gap_eV": 1.94, "stable_charges": [1, 0], "transition_levels": [{"charges": "+1/0", "above_valence_band_eV": 1.92, "below_conduction_band_eV": 0.02, "kind": "shallow donor"}]}, "ground_state": {"method": "r²SCAN+rVV10", "program": "our DFT code", "energy_above_hull_meV_per_atom": 6, "magnetic_order": "none"}, "notes_on_the_results": {"notes": ["Charges from +1 to −1 were calculated, in a supercell of 50 atoms whose images lie 9.6 Å apart. There, at one mean-value k-point, away from Γ, VASP relaxed 14 defect structures with PBEsol, and then, with r²SCAN+rVV10, the best at each charge that the defect held. A relaxation stops, often at its first step in the second functional, once it is predicted to gain under 4 meV more in the first or 8 meV in the second, and that gain is counted. One that runs out of steps may have up to 50 meV left. The size correction (after Kumagai and Oba) uses a static permittivity of 9.0. Of two sites it is on the one that is lowest at a charge of +1, by 0.55 eV in PBEsol. Its other charges were started only there, and on another site its levels may differ.", "VASP then ran HSE06 on three of the defect's structures and on the perfect cell, with the atoms held. Those are the states that were stable in r²SCAN or might become so, and the hybrid hasn't tested any other charge. The valence-band top is the perfect cell's highest level, moved by r²SCAN's step from its k-point to the true top, and the gap of 1.9 eV is HSE06's by our DFT code.", "As the Fermi level rises through the gap, the defect's charge goes from +1 to 0. (+1/0) is shallow: no deeper state of its electron was found, and a hydrogen-like model with a calculated band mass of 0.14 free-electron masses binds it by roughly 0.024 eV. No negative state was found to be stable in the gap (though the crossing (+1/−1) lies only 0.03 eV inside the conduction band).", "Counting from the valence-band top, the study from r²SCAN+rVV10's energies, in the same gap, has (+1/−1) at 1.74 eV.", "At a charge of +1, it has 1 Mg at 1.90 Å and 2 Cd at 2.51 to 2.60 Å, where Se had 1 Mg at 2.56 Å and 3 Cd at 2.64 Å (of which 1 Cd is now 3.57 Å away), and lies 0.5 Å off the site."], "on_the_method": {"known_error": "Twenty donors' levels were 0.13 eV from measured ones on average, but the eight deeper than 0.1 eV were 0.3 off and the worst 1.2."}}, "run_times": {"this_property": ["Our DFT code, r²SCAN single point, 2 runs (10 atoms): 7 s (32 k-points) and 14 s (160 k-points) on 4 vCPUs (AMD EPYC).", "Our DFT code, r²SCAN single point with band energies, 2 runs (10 atoms, 32 k-points): 7 s (bands at 3 k-points) and 23 s (bands at 45 k-points) on 4 vCPUs (AMD EPYC).", "Our DFT code, HSE06 single point (10 atoms, 45 k-points): 44 s on 16 vCPUs (Intel Xeon).", "Our DFT code, r²SCAN single point with band energies (10 atoms, 81 k-points, bands at 4 k-points): 11 s on 4 vCPUs (AMD EPYC).", "Our DFT code, r²SCAN DFPT Γ-point phonons, permittivity and Born charges with their ground state (10 atoms, 48 k-points, 192-point k-mesh for the density and further k-points of its own for the field's response): 6.6 min on 4 vCPUs (Intel Xeon Platinum 8488C).", "pydefect, finite-size charge corrections, 14 runs: 2 to 3 s each on 4 vCPUs, summing to 30 s.", "Its runs, timed or not, include those on the perfect crystal, and the semilocal search for the defect's structures."]}}